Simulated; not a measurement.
{"formula": "SrTeSe2", "space_group": "Pm", "property": "band gap", "method": {"name": "HSE06, without phonons or spin–orbit coupling, but for the values that name the coupling", "program": "dft", "known_error": "In our tests on 150 semiconductors to which it gave 1 to 4 eV, HSE06 missed the measured gap by 0.3 eV on average, and was up to about 1 eV too narrow in ionic ones."}, "notes": ["HSE06's band edges were sought on its k-mesh, at points where the ground state's bands lie at or near their edges, and where its own levels pointed to a narrower gap. So a place that symmetry doesn't fix is usually taken from those bands, and is only rough.", "The change that spin–orbit coupling makes to the gap is from HSE06 made self-consistent with it.", "In our tests on 16 gaps under 4 eV, HSE06 with the coupling was 0.2 eV narrower than measured on average, and it can be 1 eV narrower in an ionic crystal.", "Coordinates of k are in the reciprocal axes of the conventional cell."], "caution": "The crystal's structure or ground state is in some doubt; see the notes after the results.", "structure": {"cell": {"a": 4.335, "b": 7.756, "c": 7.356, "beta": 95.55}, "sites": [["Sr", "1a", 0, 0, 0], ["Sr", "1b", 0.0486, 0.5, 0.321], ["Te", "1a", 0.4079, 0, 0.6142], ["Te", "1b", 0.3525, 0.5, 0.9188], ["Se", "2c", 0.0202, 0.2508, 0.6583], ["Se", "2c", 0.5306, 0.2515, 0.1631]], "relaxed_in": "r²SCAN+rVV10", "starting_structure": "a calculated one from the Alexandria database"}, "values": {"band_gap_eV": 1.42, "gap_type": "indirect", "valence_top_at": "near k = (0, 0.2, 0.5)", "conduction_bottom_at": "near k = (0, 0.18, 0)", "least_direct_gap_eV": 1.49, "least_direct_gap_at": "zone-boundary point k = (0.5, 0, 0)", "band_gap_with_spin_orbit_eV": 1.33, "least_direct_gap_with_spin_orbit_eV": 1.48}, "ground_state": {"method": "r²SCAN+rVV10", "program": "dft", "energy_above_hull_meV_per_atom": 62, "band_gap_eV": 0.93, "band_gap_with_spin_orbit_eV": 0.85, "magnetic_order": "none"}, "notes_on_the_results": {"notes": ["The remaining notes are on the crystal's structure and ground state.", "The crystal's relaxation moved far from the starting structure.", "The crystal's relaxation began in space group P1 with 8 atoms in the primitive cell, and ended within 0.03 Å of the higher symmetry of space group Pm."]}, "run_times": {"this_property": ["HSE06 single point with band energies, 2 runs (8 atoms): 9 s (18 k-points, bands at 3 k-points) and 47 s (64 k-points, bands at 7 k-points) on 16 vCPUs.", "HSE06+SOC single point with band energies (8 atoms, 18 k-points, bands at 3 k-points): 3.1 min on 16 vCPUs (Intel Xeon).", "Together these used 65 vCPU-minutes."]}}